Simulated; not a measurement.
{"formula": "Y2Ag3BiSe6", "space_group": "C2/m", "property": "electric field gradients and quadrupole couplings", "method": {"name": "r²SCAN", "program": "dft", "known_error": "In our tests on 74 crystals, 83 quadrupole couplings of various elements lay typically 10% from the measured ones, and within 25% four times in five, though small ones can be far off."}, "notes": ["The gradients are for atoms at rest. Vzz is the tensor's principal value of largest size. A coupling is the size of eQVzz/h, for the isotope's tabulated quadrupole moment Q (Stone, IAEA, INDC(NDS)-0833, 2021, and for Bi arXiv:2503.19488). A site's number counts its element's sites in the structure's order. The gradients are calculated with harder PAW data than usual, which can change the gradients at elements other than Bi by about a tenth.", "Spin–orbit coupling is left out, which can move the gradients at and beside Bi. In our tests it moved some heavy elements' by next to nothing, and Bi's in Bi₂Se₃ by over half.", "The remaining notes are on the crystal's structure and ground state.", "r²SCAN puts Cu's and Ag's filled d levels too high, so such a compound's gap is typically 0.6 to 1.1 eV too narrow, and can close.", "With spin–orbit coupling a gap in r²SCAN is usually too narrow, so it needn't be nearer the real one than the gap without."], "values": {"sites": {"Ag1": {"Vzz_1e21_V_per_m2": 0.57, "asymmetry": 0.19}, "Ag2": {"Vzz_1e21_V_per_m2": 0.54, "asymmetry": 0.66}, "Y": {"Vzz_1e21_V_per_m2": 1.5, "asymmetry": 0.28}, "Bi": {"Vzz_1e21_V_per_m2": 4.47, "asymmetry": 0.46, "Vzz_axis": "at 35° to its shortest bond (to Se)", "isotope": "209Bi", "quadrupole_coupling_size_MHz": 45.6, "highest_NQR_line_MHz": 7.47}, "Se1": {"Vzz_1e21_V_per_m2": -1.24, "asymmetry": 0.52}, "Se2": {"Vzz_1e21_V_per_m2": 13.7, "asymmetry": 0.11}, "Se3": {"Vzz_1e21_V_per_m2": -13.4, "asymmetry": 0.03}}}, "structure": {"cell": {"a": 17.688, "b": 4.158, "c": 8.105, "beta": 100.75}, "sites": [["Ag", "2a", 0, 0, 0], ["Ag", "4i", 0.3316, 0, 0.6774], ["Y", "4i", 0.3326, 0, 0.1706], ["Bi", "2c", 0, 0, 0.5], ["Se", "4i", 0.1675, 0, 0.0758], ["Se", "4i", 0.1684, 0, 0.5835], ["Se", "4i", 0.4995, 0, 0.2427]], "relaxed_in": "r²SCAN", "starting_structure": "a calculated one from the Alexandria database"}, "ground_state": {"method": "r²SCAN", "program": "dft", "energy_above_hull_meV_per_atom": 30, "magnetic_order": "none"}, "notes_on_the_results": {"notes": ["By Löwdin's projections, Bi's p orbital along the axis of Vzz holds 0.75 electrons, and the two across it 0.77 each on average. These counts move charge from anions to cations, so they compare only between sites with like neighbours, and to about 0.03 electron. In our tests an imbalance of under 0.2 electron followed the gradient poorly."]}, "run_times": {"this_property": ["r²SCAN single point with electric field gradients (12 atoms, 150 k-points, 800 eV cutoff): 85 s on 4 vCPUs (AMD EPYC).", "r²SCAN single point (12 atoms, 150 k-points): 46 s on 4 vCPUs (AMD EPYC).", "Together these used 8.7 vCPU-minutes."]}}